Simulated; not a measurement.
{"formula": "BaPtAl", "space_group": "P4/nmm", "property": "orbital make-up of the electronic states", "method": {"name": "r²SCAN+rVV10, with Löwdin's projections of the states", "program": "our DFT code", "known_error": "In our tests on 61 crystals, our DFT code and VASP agreed within 0.05 eV on a centre and 1 point on a share nine times in ten, but another choice of orbitals often changes a share by 10 to 60% of itself, and typically moves a centre by 0.1 eV, or by 0.3 for an early metal's d and 0.7 for a metal's p."}, "notes": ["Our DFT code projects the states on free atoms' orbitals, made orthogonal by Löwdin's method, and our own script averages over energy, so counts and shares are approximate.", "A shell's centre is the mean energy of the middle 80% of its filled states, over all its element's atoms, and its marks are the means around their 10% and 90% points. Its count includes its share of the bonds, so a formally empty shell has one too.", "Energies are from the Fermi level, and states are counted down to −12 eV, or −17 for Ba 5p and Al 3p. A shell may have gaps between its marks, so its centre is a mean and needn't be a level. Weight in a distant band can pull a mark far out, and the centre too.", "Densities of states are of both spins, and are converged to about 5%, except beside narrow peaks and in dips. Those at the Fermi level are averaged over about 0.1 eV, so beside a steep edge they take in its tail.", "The rest of the states lies in shells that aren't named, such as most elements' outer s, or in no orbital, as between the atoms. Most metals' empty p shells aren't projected on, so their neighbours' counts and shares take in part of that weight.", "The empty d shell of Ba is projected on for the shares, and not for the counts.", "The d shell of Ba is wide enough to take in part of the neighbours' states, so its weight at the Fermi level can be too high.", "These states are calculated without spin–orbit coupling, which would split Ba 5p and Pt 5d."], "caution": "The crystal's structure or ground state is in some doubt; see the notes after the results.", "structure": {"origin_choice": 2, "cell": {"a": 4.27, "c": 8.631}, "sites": [["Ba", "2c", 0.25, 0.25, 0.3271], ["Pt", "2c", 0.25, 0.25, 0.8429], ["Al", "2a", 0.75, 0.25, 0]], "relaxed_in": "r²SCAN+rVV10", "starting_structure": "a calculated one from the Open Quantum Materials Database"}, "values": {"filled_shells": {"Ba 5p": {"electrons_per_atom": 6.0, "centre_eV": -14.03, "lower_mark_eV": -14.3, "upper_mark_eV": -13.7}, "Pt 5d": {"electrons_per_atom": 9.2, "centre_eV": -3.68, "lower_mark_eV": -4.9, "upper_mark_eV": -2.8}, "Al 3p": {"electrons_per_atom": 2.2, "centre_eV": -3.74, "lower_mark_eV": -7.9, "upper_mark_eV": -0.4}}, "states_at_the_fermi_level_per_eV_per_atom": 0.62, "mean_states_per_eV_per_atom_in_ranges_from_the_fermi_level": {"−1.5 to 0 eV": 0.44, "−0.3 to 0 eV": 0.56, "0 to 0.3 eV": 0.67, "0 to 1.5 eV": 0.8}, "shares_at_the_fermi_level_percent": {"Ba 5d": 39, "Al 3p": 26, "Pt 5d": 13, "the rest": 22}, "states_at_the_fermi_level_per_eV_per_atom_of_its_element": {"Ba 5d": 0.72, "Pt 5d": 0.25, "Al 3p": 0.47}}, "ground_state": {"method": "r²SCAN+rVV10", "program": "our DFT code", "energy_above_hull_meV_per_atom": 24, "magnetic_order": "none"}, "notes_on_the_results": {"notes": ["Within 1.5 eV of the Fermi level the density of states, per eV and atom and averaged over about 0.1 eV, is highest (1.25) at +1.30 eV. Within 1.5 eV of the Fermi level it is lowest (0.22) at −1.10 eV.", "The remaining notes are on the crystal's structure and ground state.", "The crystal's strongest bonds, judged by their lengths, formed layers before its relaxation, and now form a three-dimensional network.", "The crystal lies 24 meV per atom above another structure of this formula, one built by analogy with a form of BaPtGa, in space group P2_13."]}, "run_times": {"this_property": ["Our DFT code, r²SCAN+rVV10 single point with density of states, 2 runs (6 atoms, 256 k-points, 1,800-point k-mesh for the density of states): 9 to 12 s each on 16 vCPUs (AMD EPYC).", "Of these, the runs added for the analysis of the shells (methods run: r²SCAN+rVV10) used 2.4 vCPU-minutes.", "Of these, the runs added for the analysis of the Fermi level (methods run: r²SCAN+rVV10) used 3.2 vCPU-minutes.", "A calculation may also rest on runs that weren't added for it."]}}